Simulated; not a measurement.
{"formula": "Sr2MgGa4Al3", "space_group": "P-4m2", "property": "orbital make-up of the electronic states", "method": {"name": "r²SCAN, with Löwdin's projections of the states", "program": "our DFT code", "known_error": "In our tests on 61 crystals, our DFT code and VASP agreed within 0.05 eV on a centre and 1 point on a share nine times in ten, but another choice of orbitals often changes a share by 10 to 60% of itself, and typically moves a centre by 0.1 eV, or by 0.3 for an early metal's d and 0.7 for a metal's p."}, "notes": ["Our DFT code projects the states on free atoms' orbitals, made orthogonal by Löwdin's method, and our own script averages over energy, so counts and shares are approximate.", "A shell's centre is the mean energy of the middle 80% of its filled states, over all its element's atoms, and its marks are the means around their 10% and 90% points. Its count includes its share of the bonds, so a formally empty shell has one too.", "Energies are from the Fermi level, and states are counted down to −17 eV. A shell may have gaps between its marks, so its centre is a mean and needn't be a level. Weight in a distant band can pull a mark far out, and the centre too.", "Densities of states are of both spins, and are converged to about 5%, except beside narrow peaks and in dips. Those at the Fermi level are averaged over about 0.1 eV, so beside a steep edge they take in its tail.", "The rest of the states lies in shells that aren't named, such as most elements' outer s, or in no orbital, as between the atoms. Most metals' empty p shells aren't projected on, so their neighbours' counts and shares take in part of that weight.", "The empty d shell of Sr is projected on for the shares, and not for the counts.", "The d shell of Sr is wide enough to take in part of the neighbours' states, so its weight at the Fermi level can be too high."], "structure": {"cell": {"a": 4.431, "c": 11.108}, "sites": [["Sr", "2g", 0, 0.5, 0.259], ["Mg", "1a", 0, 0, 0], ["Ga", "1c", 0.5, 0.5, 0.5], ["Ga", "1d", 0, 0, 0.5], ["Ga", "2g", 0, 0.5, 0.8595], ["Al", "1b", 0.5, 0.5, 0], ["Al", "2g", 0, 0.5, 0.6301]], "relaxed_in": "r²SCAN", "starting_structure": "a calculated one from the Alexandria database"}, "values": {"filled_shells": {"Ga 4s": {"electrons_per_atom": 1.2, "centre_eV": -6.47, "lower_mark_eV": -9.0, "upper_mark_eV": -2.3}, "Ga 4p": {"electrons_per_atom": 2.6, "centre_eV": -2.6, "lower_mark_eV": -6.5, "upper_mark_eV": -0.6}, "Al 3p": {"electrons_per_atom": 2.3, "centre_eV": -3.25, "lower_mark_eV": -7.6, "upper_mark_eV": -0.8}}, "states_at_the_fermi_level_per_eV_per_atom": 0.22, "mean_states_per_eV_per_atom_in_ranges_from_the_fermi_level": {"−1.5 to 0 eV": 0.4, "−0.3 to 0 eV": 0.26, "0 to 0.3 eV": 0.22, "0 to 1.5 eV": 0.31}, "shares_at_the_fermi_level_percent": {"Ga 4p": 51, "Sr 4d": 18, "Al 3p": 16, "Ga 4s": 9, "the rest": 7}, "states_at_the_fermi_level_per_eV_per_atom_of_its_element": {"Sr 4d": 0.2, "Ga 4s": 0.048, "Ga 4p": 0.28, "Al 3p": 0.12}}, "ground_state": {"method": "r²SCAN", "program": "our DFT code", "energy_above_hull_meV_per_atom": 23, "magnetic_order": "none"}, "notes_on_the_results": {"notes": ["Within 1.5 eV of the Fermi level the density of states, per eV and atom and averaged over about 0.1 eV, is highest (0.58) at −1.25 eV. Within 1.5 eV of the Fermi level it is lowest (0.11) at +0.35 eV."]}, "run_times": {"this_property": ["Our DFT code, r²SCAN single point with density of states, 2 runs (10 atoms, 256 k-points, 1,350-point k-mesh for the density of states): 17 to 18 s each on 16 vCPUs (AMD EPYC).", "Of these, the runs added for the analysis of the shells (methods run: r²SCAN) used 4.5 vCPU-minutes.", "Of these, the runs added for the analysis of the Fermi level (methods run: r²SCAN) used 4.8 vCPU-minutes.", "A calculation may also rest on runs that weren't added for it."]}}